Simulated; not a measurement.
{"formula": "Mg6Ag5Sn", "space_group": "Immm", "property": "plasma frequency and Fermi velocity", "method": {"name": "r²SCAN", "program": "The DFT code and BoltzTraP2 26.3.1", "known_error": "In our tests on 28 metals, its plasma frequencies missed the measured ones by 13% in the median and were mostly too high, most of all in the magnets Fe and FeSn, at 1.7 and 2.6 times the measured."}, "notes": ["BoltzTraP2 interpolated the bands from 2800 irreducible k-points. The sums over the Fermi surface are at 300 K, without spin–orbit coupling. The plasma frequency is Drude's, unscreened. All electrons are taken to have one mean free path λ, which isn't calculated. Correlations that make electrons heavier are left out."], "structure": {"cell": {"a": 4.645, "b": 6.942, "c": 14.007}, "sites": [["Mg", "4g", 0, 0.2318, 0], ["Mg", "8l", 0, 0.2586, 0.328], ["Ag", "2b", 0, 0.5, 0.5], ["Ag", "4i", 0, 0, 0.1668], ["Ag", "4j", 0.5, 0, 0.3357], ["Sn", "2c", 0.5, 0.5, 0]], "relaxed_in": "r²SCAN", "starting_structure": "a calculated one from the Alexandria database"}, "values": {"plasma_frequency_eV": 6.12, "rms_fermi_velocity_1e5_m_per_s": 10.2, "resistivity_times_mean_free_path_1e-16_ohm_m2": 13.9, "lowest_plasma_frequency_eV": 5.71, "highest_plasma_frequency_eV": 6.78, "resistivity_times_mean_free_path_along_best_axis_1e-16_ohm_m2": 11.5, "resistivity_times_mean_free_path_along_worst_axis_1e-16_ohm_m2": 15.7}, "ground_state": {"method": "r²SCAN", "program": "dft", "energy_above_hull_meV_per_atom": 28, "magnetic_order": "none"}, "notes_on_the_results": {"notes": ["The plasma frequency is 6.78 eV along a, 5.81 along c and 5.71 along b, with a root mean square of 6.12. On their own k-mesh, these sums have 0.26 states per eV and atom at the Fermi level.", "The resistivity times λ is 11.5 × 10⁻¹⁶ Ω m² along a, 15.5 along b and 15.7 along c, with a harmonic mean of 13.9."]}, "run_times": {"this_property": ["r²SCAN single point with band energies, 12 runs (12 atoms, 192 k-points): from 10 s (bands at 65 k-points) to 33 s (bands at 933 k-points) on 16 vCPUs, summing to 4.6 min.", "BoltzTraP2, band interpolation and Boltzmann transport, 5 runs (12 atoms, 7 bands): from 12 s (65 irreducible k-points) to 52 s (2,800 irreducible k-points) on 4 vCPUs (Intel Xeon), summing to 1.9 min.", "Together these used 81 vCPU-minutes."]}}